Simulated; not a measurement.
{"formula": "YAg5", "space_group": "F-43m", "property": "orbital make-up of the electronic states", "method": {"name": "r²SCAN, with Löwdin's projections of the states", "program": "our DFT code", "known_error": "In our tests on 61 crystals, our DFT code and VASP agreed within 0.05 eV on a centre and 1 point on a share nine times in ten, but another choice of orbitals often changes a share by 10 to 60% of itself, and typically moves a centre by 0.1 eV, or by 0.3 for an early metal's d and 0.7 for a metal's p."}, "notes": ["Our DFT code projects the states on free atoms' orbitals, made orthogonal by Löwdin's method, and our own script averages over energy, so counts and shares are approximate.", "A shell's centre is the mean energy of the middle 80% of its filled states, over all its element's atoms, and its marks are the means around their 10% and 90% points. Its count includes its share of the bonds, so a formally empty shell has one too.", "Energies are from the Fermi level, and states are counted down to −12 eV, or −17 for Y 4d. A shell may have gaps between its marks, so its centre is a mean and needn't be a level. Weight in a distant band can pull a mark far out, and the centre too.", "Densities of states are of both spins, and are converged to about 5%, except beside narrow peaks and in dips. Those at the Fermi level are averaged over about 0.1 eV, so beside a steep edge they take in its tail.", "The d shell of Y is wide enough to take in part of the neighbours' states, so its weight in the filled states and at the Fermi level can be too high."], "caution": "Some of these results are doubtful; see the notes after them.", "structure": {"cell": {"a": 7.758}, "sites": [["Y", "4a", 0, 0, 0], ["Ag", "4c", 0.25, 0.25, 0.25], ["Ag", "16e", 0.6245, 0.6245, 0.6245]], "relaxed_in": "r²SCAN", "starting_structure": "a calculated one from the Alexandria database"}, "values": {"filled_shells": {"Y 4d": {"electrons_per_atom": 2.2, "centre_eV": -2.23, "lower_mark_eV": -5.7, "upper_mark_eV": -0.1}, "Ag 4d": {"electrons_per_atom": 9.8, "centre_eV": -4.92, "lower_mark_eV": -6.2, "upper_mark_eV": -3.7}}, "states_at_the_fermi_level_per_eV_per_atom": 0.55, "mean_states_per_eV_per_atom_in_ranges_from_the_fermi_level": {"−1.5 to 0 eV": 0.33, "−0.3 to 0 eV": 0.61, "0 to 0.3 eV": 0.35, "0 to 1.5 eV": 0.31}, "shares_at_the_fermi_level_percent": {"Y 4d": 41, "Ag 4d": 11, "the rest": 48}, "states_at_the_fermi_level_per_eV_per_atom_of_its_element": {"Y 4d": 1.33, "Ag 4d": 0.075}}, "ground_state": {"method": "r²SCAN", "program": "our DFT code", "energy_above_hull_meV_per_atom": 30, "magnetic_order": "none"}, "notes_on_the_results": {"notes": ["Within 1.5 eV of the Fermi level the density of states, per eV and atom and averaged over about 0.1 eV, is highest (0.64) at −0.15 eV. It stays above half of that from −0.53 to +0.18 eV. Within 1.5 eV of the Fermi level it is lowest (0.090) at +0.95 eV.", "The rest of the states lies in shells that aren't named, such as most elements' outer s, or in no orbital, as between the atoms. At the Fermi level it is so large that the named shells are a poor description. Most metals' empty p shells aren't projected on, so their neighbours' counts and shares take in part of that weight.", "The remaining notes are on the crystal's structure and ground state.", "Learned potentials relaxed some other structures of this formula and put them higher, and DFT didn't calculate them, so one may still be lower."]}, "run_times": {"this_property": ["Our DFT code, r²SCAN single point with density of states (6 atoms, 8×8×8 k-mesh, 15×15×15 k-mesh for the density of states): 32 s on 4 vCPUs (AMD EPYC)."]}}